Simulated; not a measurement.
{"formula": "AgTe", "space_group": "Pnma", "property": "relaxed structure and formation energy", "method": {"name": "r²SCAN+rVV10", "program": "dft", "known_error": "On compounds with a large volume per atom in our tests, it missed measured formation enthalpies by 0.06 eV per atom and volumes by 1.7% on average. Its competing phases and elements may have used any of our builds. Put on one zero, their energies agreed within 0.13 meV per atom in nine of ten, but about one magnetic run in fifty ended in another state."}, "notes": ["A learned potential took the relaxation's first steps, and DFT finished it. No distortion of lower symmetry was looked for, except any that an order of spins or orbitals brings, so the crystal may be unstable against one.", "The values with spin–orbit coupling rest on a further run, with no atom moved. All the others leave it out.", "The hull is built from a list of measured and predicted phases of these elements, in the same method. Most of those were relaxed by a learned potential and then loosely by DFT, which in a few left the potential's cell as it was.", "In our tests the cohesive energies of 22 transition metals missed by 0.4 eV per atom on average, and a compound carries its elements' errors in proportion.", "A label such as Ag1 counts that element's sites, in the structure's order.", "The formation energy is relative to fcc Ag and trigonal Te.", "r²SCAN+rVV10 puts Cu's and Ag's filled d levels too high, so such a compound's gap is typically 0.6 to 1.1 eV too narrow, and can close."], "caution": "Some of these results are doubtful; see the notes after them.", "values": {"formation_energy_eV_per_atom": -0.053, "energy_above_hull_meV_per_atom": 8, "cohesive_energy_eV_per_atom": 2.89, "band_gap_eV": 0.54, "gap_is_direct": false, "least_direct_gap_eV": 0.57, "density_g_per_cm3": 7.55, "volume_Å3_per_atom": 25.88, "magnetic_order": "none", "formation_energy_with_spin_orbit_eV_per_atom": -0.046, "band_gap_with_spin_orbit_eV": 0.49, "least_direct_gap_with_spin_orbit_eV": 0.49, "dimensions_of_bonding": 3, "is_polar": false, "nearest_neighbours_Å": {"Ag–Te": 2.79}, "neighbours": {"Ag1": "4 Te (1 at 2.82, 1 at 2.89 and 2 at 2.93 Å) and 6 Ag (2 at 2.89, 2 at 3.49 and 2 at 3.57 Å)", "Ag2": "5 Te at 2.82 to 3.48 Å and 2 Ag at 2.88 Å [1 more Te at 3.74 Å]", "Ag3": "4 Te at 2.79 to 3.09 Å and 5 Ag (3 at 2.88 to 2.92 and 2 at 3.49 to 3.57 Å)", "Te1": "2 Ag at 2.82 and 3.48 Å and 4 Te (2 at 2.87 and 2 at 3.36 Å)", "Te2": "7 Ag at 2.82 to 3.22 Å", "Te3": "4 Ag at 2.79 to 3.09 Å and 2 Te at 2.87 and 3.36 Å"}, "lowest_mixture_of_other_formulas": [{"formula": "Ag2Te", "space_group": "P2_1/c", "share_of_atoms": 0.75, "formation_energy_eV_per_atom": -0.081, "structure_is_from": "the Materials Project"}, {"formula": "Te", "share_of_atoms": 0.25}], "energy_above_that_mixture_meV_per_atom": 8}, "measured": ["Measured at an unlisted temperature: a = 20.100 Å, b = 8.882 Å and c = 4.614 Å (Bindi et al., American Mineralogist 89, 1043, 2004; COD 9003495). The relaxed volume is 0.5% larger. In the measured cell, the relaxed fractional coordinates put every atom within 0.26 Å of its measured place. One Ag atom's 2 nearest Ag in the measured crystal lie at a mean of 3.04 Å, and in the relaxed one the same atoms lie at a mean of 2.88 Å. Either the calculation or the measurement may be at fault, since published coordinates are often much less sure than the cell.", "Measured: band gap 0.73 eV (orthorhombic).", "Measured: density 7.61 g/cm³ (empressite).", "Measured: density 7.58 g/cm³ (empressite, from X-ray cell).", "Measured: density 7.51 g/cm³ (empressite, 298 K, specific gravity).", "Measured: volume 25.74 Å³/atom (diffraction)."], "structure": {"cell": {"a": 19.889, "b": 8.942, "c": 4.656}, "sites": [["Ag", "4c", 0.0579, 0.25, 0.2106], ["Ag", "4c", 0.3457, 0.25, 0.2152], ["Ag", "8d", 0.0688, 0.0039, 0.6088], ["Te", "4c", 0.2402, 0.25, 0.8106], ["Te", "4c", 0.4747, 0.25, 0.7989], ["Te", "8d", 0.1586, 0.0227, 0.069]], "relaxed_in": "r²SCAN+rVV10", "before_relaxation": {"source": "a measured one from the Crystallography Open Database", "space_group": "Pnma", "cell": {"a": 20.1, "b": 8.882, "c": 4.614}, "sites": [["Ag", "4c", 0.0513, 0.25, 0.1669], ["Ag", "4c", 0.3442, 0.25, 0.2433], ["Ag", "8d", 0.0656, 0.0201, 0.6499], ["Te", "4c", 0.2368, 0.25, 0.851], ["Te", "4c", 0.4664, 0.25, 0.8417], ["Te", "8d", 0.1578, 0.0228, 0.0999]]}}, "notes_on_the_results": {"notes": ["With a gap as narrow as this crystal's, r²SCAN+rVV10 can put the wrong valley lowest, as it does in Ge.", "Its formula gives only the ratio of its atoms. Judged by their distances, some form Te3 groups.", "Through their 4 Te, Ag1 and Ag3 each share edges with 4 Ag, and corners with 10 Ag (Ag–Te–Ag 76 to 162°). Through its 5 Te, Ag2 shares edges with 2 Ag, and corners with 10 Ag (Ag–Te–Ag 89 to 162°).", "Learned potentials relaxed some other structures of this formula and put them higher, and DFT didn't calculate them, so one may still be lower. The nearest is in space group Pmmn, and is estimated to lie about 45 meV per atom higher.", "The relaxed crystal is itself among the listed phases, one from the Materials Project, and the Materials Project or the COD lists a sample in its space group.", "No moments survive from a start with parallel spins.", "The band gap is indirect, from a point near k = (0, 0, 0.11) to Γ. At their nearest, the two edges' k-points lie 0.15 Å⁻¹ apart. The least direct gap lies at Γ. Here k is in the reciprocal axes of the conventional cell."]}, "run_times": {"relaxation_and_ground_state": ["The learned potential PET-MAD, first guess at the structure, which DFT may not use (32 atoms): 17 s on 4 vCPUs (Intel Xeon).", "r²SCAN+rVV10 single point, 3 runs (32 atoms): from 17 s (48 k-points) to 22 s (64 k-points) on 16 vCPUs (AMD EPYC), summing to 59 s.", "r²SCAN+rVV10 single point (32 atoms, 18 k-points): 26 s on 4 vCPUs (AMD EPYC).", "r²SCAN+rVV10 relaxation (32 atoms, 24 k-points, 9 steps): 2.1 min on 16 vCPUs (Intel Xeon).", "r²SCAN+rVV10 single point with band energies, 2 runs (32 atoms, 30 k-points): 33 s (bands at 52 k-points) and 58 s (bands at 19 k-points) on 16 vCPUs.", "r²SCAN+rVV10+SOC single point with band energies (32 atoms, 18 k-points, bands at 13 k-points): 2.5 min on 16 vCPUs (Intel Xeon).", "Together these used 1.9 vCPU-hours."]}}